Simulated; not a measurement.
{"formula": "Sn5SbSe7", "space_group": "Cmcm", "property": "Mössbauer parameters", "of": {"nucleus": "121Sb"}, "method": {"name": "r²SCAN+rVV10", "program": "dft", "known_error": "In our tests its isomer shifts missed 16 measured ones by 0.5 mm/s on average, and its quadrupole couplings missed 83 measured ones of various elements, three of them Sb's, by 10% in the median."}, "notes": ["The parameters are for atoms at rest. Velocities are for the γ ray of 37.13 keV. The coupling is eQVzz, for the ground level's tabulated quadrupole moment Q of −543 mb (Stone, IAEA, INDC(NDS)-0833, 2021).", "The isomer shift is against InSb, from the density at the nucleus by a straight line that is fitted to the measured shifts of 16 sites. In our tests that line put InSb itself at +0.47 mm/s, and not at zero. How well it ranks similar crystals hasn't been tested.", "Spin–orbit coupling is left out, which can move the gradients at and beside Sn and Sb. In our tests it moved some heavy elements' by next to nothing, and Bi's in Bi₂Se₃ by over half."], "values": {"sites": {"Sb": {"isomer_shift_mm_per_s": -7.07, "quadrupole_coupling_mm_per_s": 3.44, "Vzz_1e21_V_per_m2": -7.84, "asymmetry": 0.01, "Vzz_axis": "along c"}}}, "structure": {"cell": {"a": 4.078, "b": 13.686, "c": 24.798}, "sites": [["Sn", "4a", 0, 0, 0], ["Sn", "8f", 0, 0.2717, 0.0775], ["Sn", "8f", 0, 0.4579, 0.6497], ["Sb", "4c", 0, 0.7927, 0.25], ["Se", "4c", 0, 0.4365, 0.25], ["Se", "8f", 0, 0.0894, 0.6097], ["Se", "8f", 0, 0.1875, 0.1801], ["Se", "8f", 0, 0.3641, 0.538]], "relaxed_in": "r²SCAN+rVV10", "starting_structure": "a calculated one from the Alexandria database"}, "ground_state": {"method": "r²SCAN+rVV10", "program": "dft", "energy_above_hull_meV_per_atom": 62, "magnetic_order": "none"}, "notes_on_the_results": {"notes": ["By Löwdin's projections, Sb's valence shell holds 1.94 s and 2.49 p electrons, of which the p orbital along the axis of Vzz holds 0.90 electrons, and the two across it 0.80 each on average. These counts move charge from anions to cations, so they compare only between sites with like neighbours, and to about 0.03 electron. In our tests an imbalance of under 0.2 electron followed the gradient poorly. In a few test crystals an s electron was worth about −19 mm/s of shift, and a p electron +1."]}, "run_times": {"this_property": ["r²SCAN+rVV10 single point with electric field gradients, 2 runs (26 atoms): 50 s (216 k-points) and 89 s (80 k-points) on 16 vCPUs (Intel Xeon).", "r²SCAN+rVV10 single point (26 atoms, 160 k-points): 90 s on 16 vCPUs (Intel Xeon).", "Together these used 61 vCPU-minutes."]}}